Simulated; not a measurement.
{"formula": "Cs5Nb2S4Cl9", "space_group": "Immm", "property": "Seebeck coefficient against doping and temperature", "of": {"carriers": "electrons"}, "method": {"name": "Boltzmann equation at a constant relaxation time, on r²SCAN's bands with spin–orbit coupling and without rVV10", "program": "The DFT code and BoltzTraP2 26.3.1", "known_error": "In our only tests with gaps over 1 eV in r²SCAN, on three oxides and TiCoSb, whose gaps reach 2.2 eV, it fell short of all 14 measured coefficients, typically by a third. Our checks add no k-points between the lines that a note describes, so a value can occasionally be off by several times what they show, above all where many bands cross near an edge, as in a supercell."}, "notes": ["Each mass is that of one parabolic band with as many electrons and the same conductivity or Seebeck coefficient.", "While one sign of carrier conducts, the coefficient depends on how the relaxation time changes with energy, and not on its length. The second set of values has scattering in proportion to the density of states, which in doped crystals missed measurements by more, nearly always falling short, and sometimes had the wrong sign.", "The highest power factor is sought among the dopings of 10¹⁷ to 10²¹ per cm³ that give the coefficient the carriers' own sign, and leave the Fermi level within 0.5 eV of the gap.", "Doping only moves the Fermi level in the static crystal's bands, which is crude at 10²¹ per cm³. Phonon drag and polarons are left out, and whether the crystal can be so doped or so heated isn't calculated.", "The remaining notes are on the crystal's structure and ground state.", "The gap in r²SCAN+rVV10 is typically 20 to 30% too narrow, by our tests."], "caution": "Some of these results are doubtful; see the notes after them.", "values": {"net_doping_per_cm3": [1e+18, 1e+19, 1e+20, 1e+21], "seebeck_coefficient_microvolt_per_K": {"300 K": [-698, -499, -299, -91], "600 K": [-729, -531, -331, -119], "900 K": [-740, -541, -341, -128]}, "seebeck_coefficient_with_scattering_by_density_of_states_microvolt_per_K": {"300 K": [-741, -542, -342, -135], "600 K": [-770, -571, -371, -152], "900 K": [-765, -567, -367, -144]}, "seebeck_coefficient_by_axis_microvolt_per_K": {"a": {"300 K": [-698, -499, -299, -91], "600 K": [-729, -530, -331, -119], "900 K": [-738, -540, -340, -126]}, "b": {"300 K": [-684, -485, -285, -69], "600 K": [-802, -604, -408, -255], "900 K": [-912, -714, -517, -323]}, "c": {"300 K": [-674, -476, -275, -46], "600 K": [-703, -504, -305, -105], "900 K": [-791, -593, -397, -243]}}, "conductivity_over_relaxation_time_1e18_per_ohm_m_s": {"300 K": [0.0049, 0.049, 0.49, 4.7], "600 K": [0.0047, 0.047, 0.47, 4.7], "900 K": [0.0045, 0.045, 0.45, 4.3]}, "conductivity_over_relaxation_time_by_axis_1e18_per_ohm_m_s": {"a": {"300 K": [0.015, 0.15, 1.4, 14], "600 K": [0.014, 0.14, 1.4, 14], "900 K": [0.013, 0.13, 1.3, 13]}, "b": {"300 K": [3.6e-05, 0.00036, 0.0035, 0.029], "600 K": [3.8e-05, 0.00038, 0.0038, 0.044], "900 K": [6.6e-05, 0.00066, 0.0067, 0.093]}, "c": {"300 K": [8.9e-05, 0.00089, 0.0087, 0.068], "600 K": [6.8e-05, 0.00068, 0.0067, 0.052], "900 K": [6.6e-05, 0.00066, 0.0066, 0.064]}}, "undoped_seebeck_coefficient_microvolt_per_K": {"900 K": 315}, "undoped_seebeck_coefficient_with_scattering_by_density_of_states_microvolt_per_K": {"900 K": 412}, "undoped_seebeck_coefficient_by_axis_microvolt_per_K": {"a": {"900 K": 318}, "b": {"900 K": -430}, "c": {"900 K": 115}}, "undoped_conductivity_over_relaxation_time_1e18_per_ohm_m_s": {"900 K": 7.7e-05}, "undoped_conductivity_over_relaxation_time_by_axis_1e18_per_ohm_m_s": {"a": {"900 K": 0.00023}, "b": {"900 K": 6.2e-07}, "c": {"900 K": 9e-07}}, "undoped_carriers_of_each_sign_per_cm3": {"900 K": 6000000000000000.0}, "fermi_level_above_the_conduction_band_bottom_eV": {"300 K": [-0.17, -0.11, -0.05, 0.04], "600 K": [-0.36, -0.24, -0.12, 0.04], "900 K": [-0.56, -0.38, -0.2, 0.02]}, "conductivity_mass_in_electron_masses": {"300 K": [5.8, 5.8, 5.8, 6.0], "600 K": [5.9, 5.9, 5.9, 6.0], "900 K": [6.2, 6.2, 6.3, 6.5]}, "seebeck_mass_in_electron_masses": {"300 K": [4.9, 4.8, 4.7, 3.2], "600 K": [3.1, 3.1, 3.0, 2.2], "900 K": [2.2, 2.2, 2.2, 1.6]}, "highest_power_factor_over_relaxation_time_1e10_W_per_m_K2_s": {"300 K": 5.9, "600 K": 8.2, "900 K": 8.6}, "doping_at_that_power_factor_per_cm3": {"300 K": 4e+20, "600 K": 5e+20, "900 K": 5e+20}, "seebeck_coefficient_at_that_power_factor_microvolt_per_K": {"300 K": -186, "600 K": -186, "900 K": -193}, "gap_of_these_bands_eV": 1.88}, "structure": {"cell": {"a": 7.167, "b": 10.336, "c": 16.25}, "sites": [["Cs", "2a", 0, 0, 0], ["Cs", "8l", 0, 0.2798, 0.3369], ["Nb", "4j", 0.5, 0, 0.4106], ["S", "8n", 0.2475, 0.4029, 0], ["Cl", "2b", 0, 0.5, 0.5], ["Cl", "8l", 0, 0.254, 0.1295], ["Cl", "8m", 0.2596, 0, 0.2962]], "relaxed_in": "r²SCAN+rVV10", "starting_structure": "a calculated one from the Materials Project"}, "ground_state": {"method": "r²SCAN+rVV10", "program": "dft", "energy_above_hull_meV_per_atom": 0, "magnetic_order": "none"}, "notes_on_the_results": {"notes": ["The electrons are so heavy that they may hop rather than move in bands, which the calculation assumes.", "The bands have a gap of 1.88 eV, against a gap of 1.89 eV without spin–orbit coupling.", "Within 0.3 eV of their bottom, the conduction bands have minima at the zone-boundary point k = (0.5, 0.5, 0) (one valley). Here k is in the reciprocal axes of the conventional cell. Valleys with a barrier of under 15 meV between them count as one. Where two bands cross, the interpolation can make the crossing look like a valley.", "The sums count the calculated bands' states within 1.2 eV of the band edges, with BoltzTraP2's limit on the Fermi function's argument (fd._FD_XMAX) set to 60. For the second set, our script finds the mean squared velocity at each energy in bins of 0.005 meV, on up to eight randomly shifted k-meshes.", "BoltzTraP2 interpolated the bands from 382 k-points that symmetry leaves distinct, and misses further points near the edges by about 2 meV. The crystal's lattice planes lie up to 8.7 Å apart, so each k-point near a band edge was put on a line of 16 across the zone, at right angles to those planes. As a check, the sums were repeated with lines of half as many, with other random shifts. That changes the given tables of Seebeck coefficients and conductivities by 1% or less, with a coefficient's size taken as at least 86 μV/K and at most 500.", "The undoped values hang on the gap, and the coefficient above all on the assumption that electrons and holes have the same relaxation time. At 900 K they hold only for a perfect crystal, since a real one's defects can outnumber so few carriers. At 300 and 600 K so few carriers cross the gap that they aren't given.", "The values without an axis are for grains of all orientations side by side. It can conduct under 5% as well along b and along c as it does at best, so the coefficient there is of little use."]}, "run_times": {"this_property": ["r²SCAN single point, 2 runs (20 atoms): 14 s (24 k-points) and 35 s (72 k-points) on 4 vCPUs (AMD EPYC).", "r²SCAN single point with band energies, 2 runs (20 atoms, 24 k-points): 12 s (bands at 24 k-points) and 25 s (bands at 35 k-points) on 16 vCPUs (AMD EPYC).", "r²SCAN+SOC single point with band energies, 2 runs (20 atoms, 24 k-points): 15 s (bands at 17 k-points) and 45 s (bands at 50 k-points) on 16 vCPUs.", "r²SCAN+SOC single point with band energies, 2 runs (20 atoms, 24 k-points): 2.7 min (bands at 174 k-points) and 3.6 min (bands at 175 k-points) on 16 vCPUs (Intel Xeon).", "BoltzTraP2, band interpolation and Boltzmann transport, 2 runs (20 atoms, 10 bands): 11 s (382 irreducible k-points) and 11 s (174 irreducible k-points) on 4 vCPUs (AMD EPYC).", "BoltzTraP2, band interpolation and search for valleys (20 atoms, 10 bands, 39 irreducible k-points): 2 s on 4 vCPUs (AMD EPYC).", "Together these used 2.2 vCPU-hours."]}}